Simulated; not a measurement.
{"formula": "Na3Fe2(PO4)3", "space_group": "C2/c", "property": "refractive index and optical absorption", "method": {"name": "r²SCAN+U by independent particles, moved to HSE06's gap, without excitons, local fields, phonons or spin–orbit coupling", "program": "dft", "known_error": "We have no test on magnets, and in our tests on 54 other crystals with direct gaps over 1.2 eV, it missed the refractive index measured below the gap by 3% on average."}, "notes": ["In a magnet one shift for all transitions is crude, and those within an ion's own shell, which colour many such crystals, are missing.", "The onsets share the error of HSE06's gap. In our tests on 44 magnetic insulators of 3d metals, HSE06 missed the measured gap, mostly an edge of absorption, by 0.7 eV on average, and was usually too wide.", "The remaining notes are on the crystal's structure and ground state.", "In our tests on oxides, the gap in r²SCAN with a U missed measured ones by 0.5 eV on average, and was about as often too wide as too narrow.", "r²SCAN+U can choose the wrong magnetic order, or give one to a crystal that really has none."], "values": {"refractive_index_at_long_wavelengths": 1.71, "electronic_permittivity": 2.92, "refractive_index_at_589_nm": 1.75, "refractive_index_at_589_nm_by_polarisation": {"at 4° from c": 1.73, "along b": 1.75, "nearly perpendicular to the bc plane": 1.77}, "birefringence_at_long_wavelengths": 0.032, "birefringence_at_589_nm": 0.039, "abbe_number": 22, "onset_of_direct_absorption_at_1_per_μm_eV": 4.05, "onset_above_band_gap_eV": 0.13, "onset_of_direct_absorption_at_10_per_μm_eV": 4.2, "direct_absorption_at_589_nm_per_μm": 0, "efficiency_of_an_ideal_solar_cell_0.5_μm_thick_by_direct_absorption_percent": 0.0}, "structure": {"cell": {"a": 15.149, "b": 8.778, "c": 8.814, "beta": 125.65}, "sites": [["Na", "4c", 0.25, 0.25, 0], ["Na", "8f", 0.1784, 0.0695, 0.2412], ["Fe", "8f", 0.1027, 0.2557, 0.5573], ["P", "4e", 0, 0.955, 0.25], ["P", "8f", 0.1495, 0.4017, 0.2625], ["O", "8f", 0.0421, 0.3315, 0.1037], ["O", "8f", 0.073, 0.0552, 0.4247], ["O", "8f", 0.0785, 0.1419, 0.7343], ["O", "8f", 0.1574, 0.4253, 0.7481], ["O", "8f", 0.1686, 0.3682, 0.4503], ["O", "8f", 0.2383, 0.3262, 0.2518]], "relaxed_in": "r²SCAN+U (U = 2.5 eV on Fe)", "starting_structure": "a calculated one from the Materials Project"}, "ground_state": {"method": "r²SCAN+U", "program": "dft", "energy_above_hull_meV_per_atom": 0, "magnetic_order": "antiferromagnetic"}, "notes_on_the_results": {"notes": ["Every transition is moved up by 1.17 eV, which makes the least direct gap 3.96 eV, as in HSE06. The band gap in HSE06 is 3.93 eV, and without phonons nothing is absorbed between the two.", "The transition across r²SCAN+U's least direct gap, at Γ, is forbidden or nearly so: its Kane energy 2|p|²/m is under 0.01 eV. No transition at that point up to 3.0 eV higher has a mean Kane energy of 1 eV.", "The polarisations' onsets lie close together: their spread, from where one reaches 1 per μm to where all do, is 0.05 eV.", "Up to 11 eV, the mean ε₂, smoothed by 0.1 eV, has peaks of 2.6 at 4.5 eV, 2.2 at 5.2 eV, 1.2 at 6.4 eV and 0.58 at 8.3 eV."]}, "run_times": {"this_property": ["HSE06 single point with band energies (40 atoms, 16 k-points, bands at 4 k-points, spin-polarised): 94 s on 16 vCPUs (AMD EPYC).", "r²SCAN+U single point with independent-particle optics (40 atoms, 72 k-points, 36-point k-mesh for the optics, 274 bands, k·p interpolation between the k-points, spin-polarised): 1.8 min on 16 vCPUs (AMD EPYC).", "r²SCAN+U single point with independent-particle optics (40 atoms, 72 k-points, 1 k-point for the optics, 80 empty bands, spin-polarised): 1.9 min on 16 vCPUs (AMD EPYC).", "Together these used 83 vCPU-minutes."]}}